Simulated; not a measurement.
{"formula": "Li3SmSb2", "space_group": "P-3m1", "property": "point defect", "of": {"defect": "Sb vacancy"}, "method": {"name": "r²SCAN supercell at one k-point, searched from several starting structures in PBEsol, corrected for its size, and set against HSE06's band edges", "program": "VASP 6.6.1, with our DFT code for the band edges and the permittivity, and pydefect 0.10.1 for the correction", "known_error": "Seven anion vacancies' levels were 0.6 eV from measured ones on average; formation energies were 0.5 eV off for Schottky and Frenkel pairs, nearly all in halides, and a like calculation of neutral oxygen vacancies was 0.8 eV off; those tests had no host whose gap r²SCAN closes."}, "notes": ["Charges from +3 to +1 were calculated, in a supercell of 54 atoms whose images lie 10.7 Å apart. There, at one mean-value k-point, away from Γ, VASP relaxed six defect structures with PBEsol, and then, with r²SCAN, the best at each charge that the defect held. A relaxation stops, often at its first step in the second functional, once it is predicted to gain under 4 meV more in the first or 8 meV in the second, and that gain is counted. One that runs out of steps may have up to 50 meV left. The size correction (after Kumagai and Oba) uses a static permittivity of 26 to 29 by axis, from our DFT code's perturbation theory with r²SCAN. That functional gives this crystal next to no gap, so the permittivity is a rough one, from a coarse k-mesh that avoids the points of high symmetry, and with the response to a field in HSE06.", "The remaining notes are on the crystal's structure and ground state.", "Sm is calculated as trivalent, with its 4f electrons held in the core, so their moment and levels are left out. Its PAW file is pslibrary's, regenerated with an added f projector that was set by agreement with VASP.", "The ground state's values with spin–orbit coupling are our DFT code's without it, plus the changes that VASP finds in r²SCAN, since our DFT code can't add it with our PAW files that hold 4f electrons in the core."], "caution": "Some of these results are doubtful; see the notes after them.", "values": {"stable_charges": [1, 0], "further_charges_may_be_stable": true, "transition_levels": [{"charges": "+1/0", "above_valence_band_eV": 0.07, "below_conduction_band_eV": 0.0, "kind": "shallow donor"}], "formation_energy_with_fermi_level_at_valence_band_top_eV": {"+2": 1.12, "+1": 0.65, "0": 0.72}, "formation_energy_with_fermi_level_in_mid_gap_eV": 0.68, "growth_for_these_energies": {"favours_the_defect": "most", "chemical_potentials_from_elements_at_0_K_eV": {"Sb": -2.66}, "in_equilibrium_with": ["solid Li₃Sb from the Materials Project", "solid LiSmSb from OQMD"]}, "opposite_growth": {"chemical_potentials_from_elements_at_0_K_eV": {"Sb": 0.0}, "in_equilibrium_with": ["elemental Sb"], "adds_to_formation_energy_eV": 2.66}}, "structure": {"cell": {"a": 4.567, "c": 7.279}, "sites": [["Li", "1a", 0, 0, 0], ["Li", "2d", "1/3", "2/3", 0.1463], ["Sm", "1b", 0, 0, 0.5], ["Sb", "2d", "1/3", "2/3", 0.7526]], "relaxed_in": "r²SCAN", "starting_structure": "a calculated one from the Materials Project"}, "ground_state": {"method": "r²SCAN", "program": "our DFT code", "energy_above_hull_meV_per_atom": 0, "magnetic_order_without_4f_moments": "none"}, "notes_on_the_results": {"notes": ["Aligned by the mean electrostatic potential, HSE06's valence-band top lies 0.13 eV below r²SCAN's, and its conduction-band bottom 0.01 eV below r²SCAN's, whose bands overlap by 0.04 eV with the supercell's settings. Since its bands meet or nearly do, r²SCAN's edges needn't be the same states as HSE06's, so whatever rests on them is rough. Spin–orbit coupling is left out, and may narrow that gap by up to a few tenths of an eV. The 4f electrons of Sm are held in the core, so any band edge, level or trapping that they would bring is left out. Unless it is said below, a deep level stays put while those edges move, so its depth changes by that edge's shift.", "The level (+1/0) is shallow: no supercell had that charge, and a hydrogen-like model with a calculated band mass of 0.29 free-electron masses binds it by under 0.01 eV.", "At a charge of +1, its 7 nearest Li (at first 2.74 to 3.19 Å away) move by up to 0.2 Å outwards and 0.2 Å inwards, and its 3 nearest Sm (at first 3.21 Å away) move about 0.15 Å outwards.", "No run was made at a charge of 0, so a deeper state there isn't ruled out. No run was made at a negative charge, since the search stops where PBEsol shows no level of the defect's own for more electrons, so such a state isn't ruled out.", "With the Fermi level at the valence-band top, the formation energy is 2.09 eV at a charge of +3. By these runs that charge is never stable, and in a larger cell the defect may not keep it.", "At a charge of +2, where it isn't stable, the last carriers may be the band's own, which only so small a cell holds near the defect. The level (+1/0) lies so near the valence-band top that the charge +1 may not be stable. With so narrow a gap in r²SCAN the bands are far from parabolic, so the band mass is rough, and so is a shallow level's depth.", "The remaining notes are on the crystal's structure and ground state.", "The ground state's bands, in r²SCAN, touch or overlap only slightly, and that functional can close a real gap."]}, "run_times": {"this_property": ["Our DFT code, r²SCAN single point, 2 runs (6 atoms): 6 s (100 k-points) and 9 s (320 k-points) on 4 vCPUs (Intel Xeon).", "Our DFT code, HSE06 single point (6 atoms, 144 k-points): 17 s on 16 vCPUs (AMD EPYC).", "Our DFT code, r²SCAN single point with band energies (6 atoms, 196 k-points, bands at 4 k-points): 7 s on 4 vCPUs (Intel Xeon).", "Our DFT code, r²SCAN DFPT permittivity and Born charges with their ground state, stopped by an error (6 atoms, 75 k-points): 16 s on 16 vCPUs (AMD EPYC).", "Our DFT code, HSE06 DFPT permittivity and Born charges with their ground state (6 atoms, 75 k-points): 8.2 min on 16 vCPUs (AMD EPYC).", "Our DFT code, r²SCAN DFPT Γ-point phonons with their ground state (6 atoms, 75 k-points): 5.8 min on 4 vCPUs (Intel Xeon).", "pydefect, finite-size charge corrections, 9 runs: 2 to 5 s each on 4 vCPUs, summing to 22 s.", "Its runs, timed or not, include those on the perfect crystal, and any on an element, but not those behind its hull of competing phases."]}}